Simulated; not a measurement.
{"material": "amorphous Si₂₄S₇₆", "nominal_atomic_percent": {"S": 76.0, "Si": 24.0}, "how_its_cells_were_made": "A learned potential (a NEP) cooled 6 melts of about 100 atoms (starting temperature 1200 K) at 0.7 K/ps, under 0.3 GPa, and another, PET-MAD, annealed them. VASP, in r²SCAN+rVV10 without spin, then relaxed each glass's atoms and volume at 0 K. The melts were cooled under a load, which was chosen to bring six trial glasses near their measured densities. So fast a quench leaves more disorder than a real glass has, and the composition may really crystallise or unmix.", "cell": "Number 6 of 6. One cell's values scatter about the glass's.", "atoms_in_the_cell": {"S": 76, "Si": 24}, "structure": {"method": "A learned potential's quench, last relaxed in r²SCAN+rVV10 by our DFT code.", "cubic_cell_side_angstrom": 14.013, "positions_angstrom": {"S": [[7.98, 10.51, 4.92], [2.69, 3.92, 5.93], [4.01, 2.0, 2.42], [8.52, 3.22, 13.48], [4.19, 3.93, 13.29], [13.32, 8.39, 5.58], [8.92, 10.42, 11.43], [13.32, 12.22, 6.99], [0.64, 5.77, 4.22], [10.1, 7.96, 8.28], [7.44, 5.33, 4.95], [5.37, 11.69, 12.66], [11.7, 6.78, 2.77], [2.45, 13.29, 7.53], [1.18, 3.03, 0.34], [7.85, 8.85, 10.7], [12.45, 13.57, 8.26], [9.88, 3.26, 3.41], [7.56, 3.49, 9.79], [9.06, 0.98, 7.7], [8.25, 2.23, 2.57], [8.46, 7.14, 4.85], [3.29, 5.36, 2.03], [12.52, 5.79, 11.21], [7.45, 13.93, 10.32], [11.27, 0.05, 3.57], [12.01, 1.88, 0.69], [5.22, 5.31, 8.04], [5.39, 12.88, 2.16], [8.32, 4.35, 6.57], [10.08, 10.12, 2.37], [9.26, 7.44, 10.01], [13.58, 2.67, 6.99], [12.05, 12.41, 0.48], [2.78, 7.57, 6.39], [0.37, 0.16, 11.06], [0.22, 5.69, 7.99], [8.8, 5.09, 12.74], [10.97, 4.2, 8.72], [1.69, 6.43, 13.05], [13.43, 7.61, 1.87], [4.38, 10.86, 9.3], [3.85, 10.94, 5.73], [7.4, 3.47, 1.24], [5.8, 0.99, 13.44], [12.11, 9.1, 10.73], [3.71, 0.09, 10.58], [11.73, 2.45, 9.65], [11.82, 9.25, 8.77], [12.81, 8.96, 0.46], [12.12, 5.27, 13.16], [4.73, 7.5, 13.37], [5.38, 8.2, 4.06], [10.31, 6.06, 13.73], [1.4, 10.0, 8.42], [0.94, 13.12, 6.12], [11.41, 5.34, 5.75], [13.5, 7.59, 11.11], [6.88, 9.93, 1.12], [2.84, 13.74, 13.93], [0.63, 0.1, 2.28], [6.54, 8.99, 7.39], [5.49, 2.17, 7.22], [9.88, 9.69, 13.12], [3.43, 7.49, 10.05], [9.07, 11.45, 8.21], [13.25, 3.0, 3.47], [2.16, 8.91, 3.48], [2.51, 3.23, 9.08], [2.23, 9.8, 11.97], [2.05, 12.91, 10.86], [13.19, 11.19, 3.3], [8.41, 12.69, 0.31], [12.92, 13.04, 10.22], [10.26, 1.95, 10.99], [6.31, 12.71, 7.12]], "Si": [[1.22, 7.68, 4.94], [4.44, 13.61, 12.54], [6.7, 3.81, 7.86], [4.49, 0.44, 1.04], [1.24, 3.87, 7.49], [3.98, 3.63, 7.58], [8.85, 10.64, 0.72], [7.01, 8.66, 5.34], [3.16, 3.44, 1.09], [11.48, 2.03, 2.77], [2.83, 9.53, 9.93], [12.57, 4.52, 7.35], [3.0, 7.82, 12.12], [12.73, 6.58, 4.63], [13.91, 2.03, 1.69], [3.01, 11.22, 7.69], [6.42, 11.93, 0.52], [8.57, 1.62, 9.67], [12.78, 13.09, 2.39], [3.52, 5.85, 13.97], [3.63, 8.94, 5.02], [7.96, 13.26, 8.35], [12.03, 10.6, 1.61], [7.45, 10.89, 6.94]]}}, "density": {"method": "The volume that VASP's r²SCAN+rVV10 gave after the learned potential's quench.", "known_error": "It was about 4% under the measured density in 32 chalcogenide glasses and films.", "g_per_cm3": 1.88}, "thermal_conductivity": {"method": "Calculated by the harmonic theory of Allen and Feldman, in r²SCAN+rVV10 without spin, by our plane-wave PAW DFT code. That relaxed the cell's atoms again at its volume, to 0.003 eV/Å, and found its force constants by perturbation theory, at 300 eV and Γ. They were interpolated to 4×4×4 wavevectors, with the long-ranged forces of the Born charges. A mode's diffusivity sums its couplings to the others by the heat flux, and we gave that sum's delta function a Gaussian's standard deviation of 0.77 meV, which is four spacings of the lower half of the modes. The modes have Bose–Einstein statistics, and the structure is frozen at every temperature. Anharmonicity, the long free paths of sound waves, any electrons' heat and a film's interfaces are left out.", "known_error": "It usually reads low, and it failed its check on changes. For about 35 chalcogenide glasses and films at room temperature, it gave a median of about 0.75 of the measured value, and 0.6 to 1.15 for eight in ten. Most bulk selenides read about 0.7, as did Ge₂Sb₂Te₅, the best-measured film, while one laboratory's films and two Te-rich glasses mostly read high. It followed the changes among bulk Ge–Ga–Se glasses, but among like tellurides it did worse than assuming none. Other temperatures are unchecked, and many such glasses soften or crystallise below 600 K.", "at_300_k_w_per_m_k": 0.206, "along_x_y_and_z_at_300_k_w_per_m_k": [0.237, 0.249, 0.131], "by_temperature_w_per_m_k": {"100 K": 0.152, "150 K": 0.175, "200 K": 0.189, "250 K": 0.199, "300 K": 0.206, "400 K": 0.214, "500 K": 0.218, "600 K": 0.221}}, "dielectric_response": {"method": "Perturbation theory in r²SCAN+rVV10 by our DFT code, on one shifted k-point, with the ions' part from the harmonic modes at Γ. One soft mode can dominate that part in a cell.", "known_error": "These weren't checked against measurements, and defect levels in a quenched cell's gap can inflate them. In 99 chalcogenide cells the electronic constant was a median 6% above that of a method in VASP, and the static one 9%.", "electronic_dielectric_constant": 3.76, "static_dielectric_constant": 4.56, "mean_born_charges_e": {"S": -0.74, "Si": 2.34}}, "run_times": ["r²SCAN+rVV10 relaxation, perturbation theory with a field and Allen–Feldman sums in our DFT code (100 atoms): 388 s on 16 vCPUs (AMD EPYC)."]}